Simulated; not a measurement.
{"formula": "Co5Ge3", "space_group": "C2/c", "property": "altermagnetism and spin splitting", "method": {"name": "r²SCAN", "program": "dft", "known_error": "Its classing of a given order agreed with a second analysis for all 137 antiferromagnets in our tests, so it is as sure as the calculated order and structure."}, "notes": ["The remaining notes are on the crystal's structure and ground state.", "r²SCAN puts the magnetic metals Cr, Fe and Co too low in energy beside many of their compounds, so one that has been made can seem unstable, most of all where that element is among its competing phases.", "r²SCAN can give a metal moments that are too large, or that the real one lacks, and can choose the wrong order."], "structure": {"cell": {"a": 10.612, "b": 6.71, "c": 6.217, "beta": 118.66}, "sites": [["Co", "4c", 0.25, 0.25, 0], ["Co", "8f", 0.0759, 0.2453, 0.1553], ["Co", "8f", 0.1731, 0.4169, 0.5841], ["Ge", "4e", 0, 0.605, 0.25], ["Ge", "8f", 0.1506, 0.0684, 0.5568]], "relaxed_in": "r²SCAN", "starting_structure": "a calculated one from the Open Quantum Materials Database"}, "values": {"is_altermagnet": false, "largest_spin_moment_within_a_sphere_μB": 1.48, "best_other_order_less_best_altermagnet_meV_per_magnetic_atom": -44}, "ground_state": {"method": "r²SCAN", "program": "dft", "energy_above_hull_meV_per_atom": 77, "magnetic_order": "antiferromagnetic"}, "notes_on_the_results": {"notes": ["In the calculated order, spins are parallel out to 2.52 Å, and opposed in all of the Co1–Co3 pairs at 2.57 Å and in 3/4 of the Co2–Co3 pairs at 2.61 Å. An element's sites are numbered as they come in the structure. The real crystal's pattern can be another.", "It isn't an altermagnet, since a translation takes one spin's atoms to the other's, which makes the two spins' bands the same at every k-point. Of the orders that were searched, the best altermagnet lies 44 meV per Co higher. That compares the best order of each sort on the structure and k-points of the search's rougher runs, and so leaves out what each gains by relaxing."]}}